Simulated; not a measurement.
{"formula": "Ti5VSb2", "space_group": "P-4m2", "property": "magnetic moments under pressure", "method": {"name": "r²SCAN, from cells of slightly less and more volume with the shape and atoms relaxed, at 0 K", "program": "dft", "known_error": "In our tests of r²SCAN on three strongly magnetic metals, the net moment's fall with pressure was within 12% of the measured one in two of them, but three times too small in YFe₂, and in 29 crystals whose d ln m/d ln V was 1 or more, another meta-GGA found no magnetic order in half, and typically differed by a factor of two in the rest."}, "notes": ["The values leave out spin–orbit coupling.", "The remaining notes are on the crystal's structure and ground state.", "r²SCAN can give a metal moments that are too large, or that the real one lacks, and can choose the wrong order."], "caution": "Some of these results are doubtful; see the notes after them.", "values": {"log_moment_slope_with_log_volume": 1.85, "hydrostatic_bulk_modulus_GPa": 123}, "structure": {"cell": {"a": 5.15, "c": 5.22}, "sites": [["Ti", "1a", 0, 0, 0], ["Ti", "4k", 0.248, 0.5, 0.2492], ["V", "1d", 0, 0, 0.5], ["Sb", "2g", 0, 0.5, 0.7495]], "relaxed_in": "r²SCAN", "starting_structure": "a calculated one from the Open Quantum Materials Database"}, "ground_state": {"method": "r²SCAN", "program": "dft", "energy_above_hull_meV_per_atom": 26, "magnetic_order": "antiferromagnetic"}, "notes_on_the_results": {"notes": ["With 2% less and more volume (steps of 0.02 in ln V), and the shape and atoms relaxed, in the same magnetic order, the pressure changes by +2.57 and −2.36 GPa, which is a bulk modulus of 123 GPa. Each 1% of volume changes a by 0.34% and c by 0.32%.", "The integral of the spin density's size, which is 0.49 μB per atom, changes by −3.73% when squeezed and by +3.67% when stretched, so d ln m/d ln V is 1.85.", "Its elastic constants didn't settle whether the structure is mechanically stable, and these results are for it with its symmetry kept."]}, "run_times": {"this_property": ["r²SCAN relaxation in a fixed cell, 5 runs (16 atoms, 300 k-points, spin-polarised): from 74 s (3 steps) to 1.9 min (2 steps) on 16 vCPUs (Intel Xeon), summing to 7.9 min."]}}